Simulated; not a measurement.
{"formula": "Pd2Au3", "space_group": "P4/mmm", "property": "relaxed structure and formation energy", "method": {"name": "r²SCAN", "program": "dft", "known_error": "On alloys and other crystals with few anions or none in our tests, it missed measured formation enthalpies by 0.05 eV per atom and volumes by 1.5% on average. Its competing phases and elements may have used any of our builds. Put on one zero, their energies agreed within 0.13 meV per atom in nine of ten, but about one magnetic run in fifty ended in another state."}, "notes": ["The values with spin–orbit coupling rest on a further run, with no atom moved. All the others leave it out.", "The hull is built from a list of measured and predicted phases of these elements, in the same method. Most of those were relaxed by a learned potential and then loosely by DFT, which in a few left the potential's cell as it was.", "In our tests the cohesive energies of 22 transition metals missed by 0.4 eV per atom on average, and a compound carries its elements' errors in proportion.", "The states at the Fermi level are averaged over about 0.1 eV.", "A label such as Pd1 counts that element's sites, in the structure's order.", "The formation energy is relative to fcc Pd (ferromagnetic in r²SCAN, unlike the real metal; the moments lower that metal by about 10 meV per Pd atom) and fcc Au.", "Our list of phases has no other structure of this formula, so none was compared."], "caution": "Some of these results are doubtful; see the notes after them.", "structure": {"cell": {"a": 3.261, "c": 15.571}, "sites": [["Pd", "2g", 0, 0, 0.2033], ["Pd", "2g", 0, 0, 0.4012], ["Au", "1a", 0, 0, 0], ["Au", "1d", 0.5, 0.5, 0.5], ["Au", "2h", 0.5, 0.5, 0.1051], ["Au", "2h", 0.5, 0.5, 0.3027]], "relaxed_in": "r²SCAN", "before_relaxation": {"source": "a guess, made by putting other elements into another crystal's structure, and relaxing or resizing it with learned potentials", "space_group": "P4/mmm", "cell": {"a": 3.247, "c": 15.872}, "sites": [["Pd", "2g", 0, 0, 0.2047], ["Pd", "2g", 0, 0, 0.4016], ["Au", "1a", 0, 0, 0], ["Au", "1d", 0.5, 0.5, 0.5], ["Au", "2h", 0.5, 0.5, 0.1057], ["Au", "2h", 0.5, 0.5, 0.3034]]}}, "values": {"formation_energy_eV_per_atom": -0.075, "energy_above_hull_meV_per_atom": 33, "cohesive_energy_eV_per_atom": 3.77, "band_gap_eV": 0.0, "states_at_fermi_level_per_eV_per_atom": 0.37, "unenhanced_sommerfeld_coefficient_mJ_per_K2_per_mol_of_atoms": 0.88, "density_g_per_cm3": 16.12, "volume_Å3_per_atom": 16.56, "magnetic_order": "none", "formation_energy_with_spin_orbit_eV_per_atom": -0.08, "band_gap_with_spin_orbit_eV": 0.0, "states_at_fermi_level_with_spin_orbit_per_eV_per_atom": 0.4, "dimensions_of_bonding": 3, "is_polar": false, "nearest_neighbours_Å": {"Pd–Au": 2.77, "Au–Au": 2.83}, "neighbours": {"Pd1": "9 Au (4 at 2.77, 4 at 2.78 and 1 at 3.17 Å) and 5 Pd (1 at 3.08 and 4 at 3.26 Å)", "Pd2": "8 Au at 2.77 Å and 6 Pd (2 at 3.08 and 4 at 3.26 Å)", "Au1": "12 Au (8 at 2.83 and 4 at 3.26 Å) and 2 Pd at 3.17 Å", "Au2": "8 Pd at 2.77 Å and 6 Au (2 at 3.07 and 4 at 3.26 Å)", "Au3": "4 Pd at 2.77 Å and 10 Au at 2.83 to 3.27 Å", "Au4": "8 Pd (4 at 2.77 and 4 at 2.78 Å) and 6 Au (1 at 3.07, 1 at 3.08 and 4 at 3.26 Å)"}, "lowest_mixture_of_other_formulas": [{"formula": "Pd4Au7", "space_group": "P-1", "share_of_atoms": 0.733, "formation_energy_eV_per_atom": -0.107, "structure_is_by_analogy": true}, {"formula": "PdAu", "space_group": "I4_1/amd", "share_of_atoms": 0.267, "formation_energy_eV_per_atom": -0.111, "structure_is_from": "our own calculations"}], "energy_above_that_mixture_meV_per_atom": 33}, "notes_on_the_results": {"notes": ["DFT reaches this structure both by itself and after a learned potential has taken the relaxation's first steps. No distortion of lower symmetry was looked for, except any that an order of spins or orbitals brings, so the crystal may be unstable against one.", "In a separate calculation of its elastic constants at 0 K, a strain lowered the structure's energy, so it came out mechanically unstable. These values are for it undistorted.", "The relaxed crystal is itself among the listed phases, one built by analogy with a form of Pd₂Cu₃.", "No lower state came from starting with parallel spins."]}, "run_times": {"relaxation_and_ground_state": ["The learned potential PET-MAD, first guess at the structure, which DFT may not use (10 atoms): 8 s on 4 vCPUs (AMD EPYC).", "r²SCAN single point, 6 runs (10 atoms): from 11 s (50 k-points, spin-polarised) to 26 s (512 k-points) on 4 vCPUs (Intel Xeon), summing to 1.8 min.", "r²SCAN relaxation, 2 runs (10 atoms, 256 k-points): 8 s (2 steps) and 20 s (9 steps) on 16 vCPUs (Intel Xeon).", "r²SCAN relaxation (10 atoms, 98 k-points, 4 steps): 14 s on 4 vCPUs (Intel Xeon).", "r²SCAN single point with band energies (10 atoms, 288 k-points, bands at 141 k-points): 12 s on 16 vCPUs (Intel Xeon).", "r²SCAN single point with density of states (10 atoms, 162 k-points, 1,296-point k-mesh for the density of states): 26 s on 4 vCPUs (Intel Xeon).", "r²SCAN+SOC single point with density of states (10 atoms, 162 k-points, 1,296-point k-mesh for the density of states): 58 s on 16 vCPUs (Intel Xeon).", "Together these used 37 vCPU-minutes."]}}